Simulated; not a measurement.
{"what": "the As 3d, N 1s and O 1s XPS lines at a defect", "defect": "a dangling bond on Si, backed by two N and one O", "passivant": "As in place of the Si", "place": "0.7 Å into the amorphous Si₃N₄ from interface 2, Si₃N₄ under SiO₂", "stack": "SiO₂ on Si₃N₄", "series": ["XPS lines: one dangling bond's passivants (at H93, a dangling bond on Si, backed by two N and one O) in a stack of SiO₂ on Si₃N₄, by the passivant"], "model": "The clean cell has 264 atoms and is 11.3 × 11.3 Å in the plane. It repeats 14 Å of amorphous Si₃N₄ and 12 Å of amorphous SiO₂, with no vacuum. The two glasses are one small, fully bonded network, of about 2.8 g/cm³ in the nitride and 2.3 in the oxide. 7% of the nitride's atoms are H, which its band edges and permittivity leave out. The cell is one of 48 networks that were annealed by switching bonds under a model of springs, with 11 H atoms on chosen sorts of site. The learned potential PET-MAD relaxed the lowest, and r²SCAN chose among eight for a low energy, a clean gap and a usual density. The cell was aged until 47 anneals and pushes with PET-MAD proposed nothing that r²SCAN put 0.01 eV lower. r²SCAN then relaxed its atoms and its period. A real interface has many local structures, and this is only one.", "method": "XPS binding energies by ΔSCF in VASP 6.6.1, with plane waves to 420 eV and PAW potentials, in the screened hybrid HSE06, the meta-GGA r²SCAN and the GGA PBEsol, each self-consistent. A binding energy is the total energy with one core electron taken from one atom, less the ground state's, with the atoms held. The valence electrons relax about the hole. The hole is spherical and has no spin, and the other core electrons are frozen, so there are no multiplets, spin–orbit splittings, satellites or widths. The structures were relaxed beforehand in our DFT code's HSE06. The runs have the one k-point (¼, ¼, ¼). The electron leaves the cell, and the hole's periodic images are removed by this study's own solution of Komsa and Pasquarello's model, with the layers' calculated optical permittivities. That leaves a lone hole at its nearest interface, with the thick layer on each side going on for ever, and with any layer of under 8.5 Å between them as it is. No layer has free carriers. The defect has the lowest form that a search found near its site, from starts that were built by rule or proposed by learned potentials. It's named as it was built, and its bonds show what it became. Only a few of the added and near atoms have a hole. Most near ones were picked for a bond to an added atom or for the largest change of their potential in our DFT code, so they aren't typical. Each charge has the spin that a search for lower electronic states found in our DFT code, and keeps it with the hole. Of the charges that stayed at the defect, those given are up to three that HSE06 has lowest as the Fermi level crosses the gap of amorphous Si₃N₄, with the one at its top, and the neutral one of a bare O vacancy. None under −4 was tried, and those over +4 only for some impurities and added protons. The defect's own images are removed by that model too, with static permittivities, and its cell is lined up with the clean stack at the far atoms. The PAW files are As_GW, H, N, O and Si_GW. VASP's warning from BRMIX comes once, as a charged cell's run starts from neutral atoms' densities, and is harmless there. Where mixing didn't settle, a run went on by direct minimisation, and any error from FEXCP is that first try's.", "known_errors": "Against measurements, this study's HSE06 values (r²SCAN's at metals) were off on average by 0.32 eV (28.4%) in 55 shifts of atoms at interfaces or defects (with the right sign in 50 of the 51 of 0.3 eV or more), 0.33 eV (12.1%) in 16 shifts between layers (with the right sign in 16 of the 16 of 0.3 eV or more) and 0.42 eV (42% of a typical shift of 1 eV) in 38 lines counted from another element's or from a metal's Fermi level. Our marks are 25% with nine right signs in ten for each of the first two groups, and 0.5 eV for the third. By those, the first misses. Without GeO₂'s values, whose miss led us to change Ge's PAW file, the first group was 0.29 eV (26.6%) off, and the first misses. 49 more measured values have no calculated one. A measured peak's assignment to a bonding is itself often inferred, and some were measured on another shell, as Ga's and Ge's 3d. Of the shifts in the first two groups, As's 2 were 0.53 eV (54%) off; O's 12 were 0.50 eV (32.1%) off. As a test of the frozen core, HSE06's shifts between gas molecules were set against all-electron ΔSCF in PySCF: As 3d was, in one shift, 0.16 eV (4%) too large; N 1s was, on average over 5 shifts, 0.07 eV (2%) off; O 1s was, on average over 15 shifts, 0.02 eV (1%) off. In r²SCAN, a cell of twice the area moved six shifts in three clean stacks by up to 0.04 eV (4% of a shift of 1 eV), and a 4 × 4 mesh of k-points by up to 0.01. A shift between two layers includes this model's interface dipole. Its error can only be judged from the band offsets, which have the functional's own error too. In our DFT code's HSE06 its barrier for holes from amorphous Si₃N₄ into amorphous SiO₂, as a mean over its interfaces, is 0.28 eV (11%) under one laboratory's measurement. Over this study's defects the size checks average 0.02, 0.03 and 0.07 eV at charges 0, ±1 and ±2 (about 9, 3 and 6% of the initial-state changes), though far-reaching forms have none. At ±3 and ±4, where few have one, the correction for the defect's images averages 0.4 eV (25%). No higher charge has one, so those are the least sure. ", "notes": ["With the defect in charge −2, the substitute has changed its bonds, so that the defect left the site at which it was made.", "An unpaired electron splits the lines of the atoms that it lies on, and the values are of the mean.", "No value is given where it wasn't run, as r²SCAN's hole had drawn electrons into an empty level. That is so in HSE06 for As265 in charge −1.", "No value is given where the hole pulls an empty level under the filled ones, and draws electrons into it, which sudden photoemission need not do. That is so in r²SCAN and PBEsol for As265 in charge −1."], "conventions": "A shift is positive where the binding energy is higher, and counts from a layer's mean line in the clean stack: N 1s from that of the amorphous Si₃N₄ and O 1s from that of the amorphous SiO₂. A mean line is that of the layer's regular inner atoms, with their mean initial state and the mean screening of up to three of them. A shift's initial-state part is that of the core's Kohn–Sham level in the ground state, and its final-state part is the rest, which comes from how the hole is screened. Each binding energy is calculated as a difference from the same line in a gas, and put on an absolute scale by the measured N 1s at 405.56 eV in NH₃ (as given in Huang, J. Chem. Theory Comput., 20, 7990, 2024) and O 1s at 539.9 eV in H₂O (as given in Huang, J. Chem. Theory Comput., 20, 7990, 2024). A shift uses no measured value. The valence edge of amorphous Si₃N₄ is its bulk's, at the layer's middle in the clean stack, in each functional's own bands, and a crystal's includes spin–orbit coupling. Its distance from this cell's last filled level is our DFT code's, with r²SCAN's for PBEsol. A measurement from the Fermi level is higher by that level's height over the edge. An IAO charge is an atom's charge in our DFT code's intrinsic atomic orbitals, in HSE06, without the hole. Atoms keep their numbers in the clean stack. A depth counts from the plane that divides two layers, which an interface's own atoms can lie on either side of. Both interfaces are Si₃N₄ under SiO₂. Added atoms follow the last. A change is an atom's binding energy with the defect, less its own in the clean stack. Places in Å count from the defect's centre, with z across the layers.", "mean_lines_of_the_clean_stack": [{"line": "N 1s", "layer": "amorphous Si₃N₄", "inner_atoms": 42, "of_which_a_hole_counts_in_the_mean": 3, "shift_eV": "the zero", "N 1s binding energy from the valence edge of amorphous Si₃N₄, eV": {"HSE06": 395.91, "r²SCAN": 396.47, "PBEsol": 396.85}, "standard_deviation_of_their_initial_state_shifts_in_PBEsol_eV": 0.38, "slope_of_the_layer's_initial_state_shifts_along_z_in_PBEsol_eV_per_nm": 0.0, "part of the line that is screening by the other layers, in the continuum model, eV": 0.05}, {"line": "O 1s", "layer": "amorphous SiO₂", "inner_atoms": 36, "of_which_a_hole_counts_in_the_mean": 3, "shift_eV": "the zero", "O 1s binding energy from the valence edge of amorphous Si₃N₄, eV": {"HSE06": 530.97, "r²SCAN": 531.64, "PBEsol": 531.89}, "standard_deviation_of_their_initial_state_shifts_in_PBEsol_eV": 0.14, "slope_of_the_layer's_initial_state_shifts_along_z_in_PBEsol_eV_per_nm": 0.02, "part of the line that is screening by the other layers, in the continuum model, eV": -0.1}], "the_same_atoms_in_the_clean_stack": [{"atom": "N3", "place": "1.8 Å into the amorphous Si₃N₄ from interface 2", "bonds_angstrom": {"Si172": 1.675, "Si97": 1.713, "Si92": 1.823}, "bond_angles_degrees": [87, 109, 164], "iao_charge": -1.11, "N 1s shift, eV": {"HSE06": 0.17, "r²SCAN": 0.19, "PBEsol": 0.17}, "parts_of_PBEsol's_shift_eV": {"initial_state": 0.01, "final_state": 0.16}}, {"atom": "O260", "place": "1.0 Å into the amorphous Si₃N₄ from interface 2", "bonds_angstrom": {"Si92": 1.627, "Si101": 1.656}, "bond_angles_degrees": [121], "iao_charge": -0.9, "O 1s shift, eV": {"HSE06": -0.6, "r²SCAN": -0.58, "PBEsol": -0.61}, "parts_of_PBEsol's_shift_eV": {"initial_state": 0.06, "final_state": -0.67}}], "with_the_defect": [{"charge": "0", "net_spin_moment_mu_B": 0, "Fermi levels at which our DFT code's HSE06 has it lowest of the charges that stayed at the defect, in eV over the valence edge of amorphous Si₃N₄ where that layer comes nearest, in a gap of 4.44 eV": [0.0, 2.58], "place": "0.4 Å into the amorphous Si₃N₄ from interface 2", "new_bonds_angstrom": {"N3–As265": 2.04, "N37–As265": 1.81, "O260–As265": 1.8}, "atoms_with_a_hole": [{"atom": "As265", "which": "added", "place": "0.4 Å into the amorphous Si₃N₄ from interface 2", "bonds_angstrom": {"O260": 1.798, "N37": 1.811, "N3": 2.037}, "bond_angles_degrees": [81, 101, 102], "iao_charge": 1.13, "As 3d binding energy from the valence edge of amorphous Si₃N₄, less that of gaseous AsH₃ from the vacuum, eV": {"HSE06": -6.5, "r²SCAN": -6.02, "PBEsol": -5.93}}, {"atom": "N3", "which": "bonded to the added As", "place": "1.8 Å into the amorphous Si₃N₄ from interface 2", "bonds_angstrom": {"Si172": 1.662, "Si97": 1.703, "As265": 2.037}, "bond_angles_degrees": [87, 105, 167], "iao_charge": -1.05, "N 1s shift, eV": {"HSE06": -0.14, "r²SCAN": -0.14, "PBEsol": -0.14}, "parts_of_PBEsol's_shift_eV": {"initial_state": 0.07, "final_state": -0.21}, "change_eV": {"HSE06": -0.31, "r²SCAN": -0.32, "PBEsol": -0.31}, "parts_of_PBEsol's_change_eV": {"initial_state": 0.06, "final_state": -0.37}}, {"atom": "O260", "which": "bonded to the added As", "place": "1.0 Å into the amorphous Si₃N₄ from interface 2", "bonds_angstrom": {"Si101": 1.658, "As265": 1.798}, "bond_angles_degrees": [115], "iao_charge": -0.86, "O 1s shift, eV": {"HSE06": -1.19, "r²SCAN": -1.19, "PBEsol": -1.18}, "parts_of_PBEsol's_shift_eV": {"initial_state": 0.06, "final_state": -1.24}, "change_eV": {"HSE06": -0.59, "r²SCAN": -0.61, "PBEsol": -0.58}, "parts_of_PBEsol's_change_eV": {"initial_state": 0.0, "final_state": -0.58}}], "near_atoms_angstrom": {"As265": [0.0, 0.0, 0.0], "O260": [1.47, 0.82, 0.64], "N37": [-1.31, 0.87, 0.9], "N3": [-0.38, -1.39, 1.44], "Si172": [-1.81, -0.61, 1.71], "Si101": [2.83, -0.13, 0.71], "Si97": [1.02, -2.36, 1.5], "O215": [-0.31, 2.08, -2.11], "O258": [0.93, -2.89, -0.07], "O263": [3.12, -0.32, -0.86], "N71": [2.37, -1.3, 1.84], "O203": [1.65, 0.46, -2.78], "Si117": [-1.54, 1.7, 2.41], "Si187": [0.41, 1.31, -3.35], "Si130": [-1.3, 3.13, -1.36], "H77": [0.13, -0.32, 3.71], "N12": [-3.33, -1.15, 1.24]}, "PBEsol's initial-state changes of the near atoms' lines, with no hole, eV": {"O260 1s": 0.0, "N37 1s": 0.35, "N3 1s": 0.06, "Si172 2p": -0.14, "Si101 2p": -0.09, "Si97 2p": -0.08, "O215 1s": 0.14, "O258 1s": -0.01, "O263 1s": 0.02, "N71 1s": -0.06, "O203 1s": 0.07, "Si117 2p": 0.04, "Si187 2p": 0.08, "Si130 2p": 0.05, "N12 1s": -0.08}}, {"charge": "−1", "net_spin_moment_mu_B": 1, "hirshfeld_spins_in_dft's_HSE06": {"As265": 0.63}, "Fermi levels at which our DFT code's HSE06 has it lowest of the charges that stayed at the defect, in eV over the valence edge of amorphous Si₃N₄ where that layer comes nearest, in a gap of 4.44 eV": [2.59, 3.58], "place": "0.1 Å into the amorphous Si₃N₄ from interface 2", "new_bonds_angstrom": {"N37–As265": 1.79, "O260–As265": 1.83}, "atoms_with_a_hole": [{"atom": "As265", "which": "added", "place": "0.1 Å into the amorphous Si₃N₄ from interface 2", "bonds_angstrom": {"N37": 1.789, "O260": 1.834}, "bond_angles_degrees": [101], "iao_charge": 0.74}, {"atom": "N3", "which": "3.4 Å from the defect's centre", "place": "2.6 Å into the amorphous Si₃N₄ from interface 2", "bonds_angstrom": {"Si172": 1.617, "Si97": 1.65}, "bond_angles_degrees": [135], "iao_charge": -1.17, "N 1s shift, eV": {"HSE06": -2.35, "r²SCAN": -2.28, "PBEsol": -2.18}, "parts_of_PBEsol's_shift_eV": {"initial_state": -2.17, "final_state": -0.01}, "change_eV": {"HSE06": -2.52, "r²SCAN": -2.47, "PBEsol": -2.35}, "parts_of_PBEsol's_change_eV": {"initial_state": -2.18, "final_state": -0.17}}, {"atom": "O260", "which": "bonded to the added As", "place": "0.9 Å into the amorphous Si₃N₄ from interface 2", "bonds_angstrom": {"Si101": 1.64, "As265": 1.834}, "bond_angles_degrees": [110], "iao_charge": -0.87, "O 1s shift, eV": {"HSE06": -2.17, "r²SCAN": -2.15, "PBEsol": -2.1}, "parts_of_PBEsol's_shift_eV": {"initial_state": -0.83, "final_state": -1.27}, "change_eV": {"HSE06": -1.57, "r²SCAN": -1.57, "PBEsol": -1.49}, "parts_of_PBEsol's_change_eV": {"initial_state": -0.88, "final_state": -0.61}}], "near_atoms_angstrom": {"As265": [0.0, 0.0, 0.0], "N37": [-1.21, 0.34, 1.27], "O260": [1.51, 0.74, 0.73], "Si101": [2.67, -0.41, 0.92], "O215": [-0.39, 1.94, -2.09], "Si172": [-1.83, -1.09, 2.08], "O203": [1.57, 0.19, -2.61], "O263": [3.0, -0.68, -0.65], "O258": [0.61, -3.15, 0.3], "N71": [2.07, -1.49, 2.1], "Si117": [-1.59, 1.31, 2.64], "Si130": [-1.34, 2.85, -1.15], "Si97": [0.74, -2.67, 1.89], "Si187": [0.35, 1.05, -3.2], "N3": [-0.76, -2.25, 2.44], "O250": [-0.58, 3.36, 0.18], "O198": [-2.7, 2.15, -0.52]}, "PBEsol's initial-state changes of the near atoms' lines, with no hole, eV": {"N37 1s": -0.3, "O260 1s": -0.88, "Si101 2p": -0.68, "O215 1s": -0.44, "Si172 2p": -1.38, "O203 1s": -0.31, "O263 1s": -0.5, "O258 1s": -0.64, "N71 1s": -0.56, "Si117 2p": -0.69, "Si130 2p": -0.28, "Si97 2p": -1.25, "Si187 2p": -0.36, "N3 1s": -2.18, "O250 1s": -0.33, "O198 1s": -0.25}}, {"charge": "−2", "net_spin_moment_mu_B": 0, "Fermi levels at which our DFT code's HSE06 has it lowest of the charges that stayed at the defect, in eV over the valence edge of amorphous Si₃N₄ where that layer comes nearest, in a gap of 4.44 eV": [3.59, 4.44], "place": "at interface 2", "new_bonds_angstrom": {"N37–As265": 1.81, "Si130–As265": 2.51, "O260–As265": 1.9}, "atoms_with_a_hole": [{"atom": "As265", "which": "added", "place": "at interface 2", "bonds_angstrom": {"N37": 1.807, "O260": 1.903, "Si130": 2.509}, "bond_angles_degrees": [95, 99, 106], "iao_charge": 0.47, "As 3d binding energy from the valence edge of amorphous Si₃N₄, less that of gaseous AsH₃ from the vacuum, eV": {"HSE06": -9.89, "r²SCAN": -9.34, "PBEsol": -9.02}}, {"atom": "N3", "which": "3.8 Å from the defect's centre", "place": "2.6 Å into the amorphous Si₃N₄ from interface 2", "bonds_angstrom": {"Si172": 1.619, "Si97": 1.649}, "bond_angles_degrees": [132], "iao_charge": -1.18, "N 1s shift, eV": {"HSE06": -2.89, "r²SCAN": -2.81, "PBEsol": -2.67}, "parts_of_PBEsol's_shift_eV": {"initial_state": -2.7, "final_state": 0.03}, "change_eV": {"HSE06": -3.05, "r²SCAN": -2.99, "PBEsol": -2.84}, "parts_of_PBEsol's_change_eV": {"initial_state": -2.71, "final_state": -0.13}}, {"atom": "O260", "which": "bonded to the added As", "place": "0.8 Å into the amorphous Si₃N₄ from interface 2", "bonds_angstrom": {"Si101": 1.623, "As265": 1.903}, "bond_angles_degrees": [119], "iao_charge": -0.89, "O 1s shift, eV": {"HSE06": -3.24, "r²SCAN": -3.2, "PBEsol": -3.08}, "parts_of_PBEsol's_shift_eV": {"initial_state": -1.8, "final_state": -1.28}, "change_eV": {"HSE06": -2.64, "r²SCAN": -2.62, "PBEsol": -2.47}, "parts_of_PBEsol's_change_eV": {"initial_state": -1.85, "final_state": -0.62}}], "near_atoms_angstrom": {"As265": [0.0, 0.0, 0.0], "N37": [-1.03, -0.04, 1.49], "O260": [1.67, 0.44, 0.79], "Si130": [-0.95, 2.15, -0.87], "O215": [-0.07, 1.66, -2.26], "O198": [-2.5, 1.68, -0.31], "Si101": [2.77, -0.73, 1.03], "O250": [-0.42, 3.05, 0.43], "Si172": [-1.6, -1.48, 2.24], "O203": [1.87, -0.21, -2.59], "Si117": [-1.41, 0.92, 2.83], "Si187": [0.65, 0.63, -3.22], "O263": [3.18, -1.06, -0.52], "O224": [-0.43, -0.56, -3.54], "N71": [2.22, -1.82, 2.22], "Si137": [3.2, 0.01, -1.73], "O258": [0.83, -3.52, 0.45], "N3": [-0.56, -2.66, 2.62]}, "PBEsol's initial-state changes of the near atoms' lines, with no hole, eV": {"N37 1s": -1.22, "O260 1s": -1.85, "Si130 2p": -1.33, "O215 1s": -1.91, "O198 1s": -1.43, "Si101 2p": -1.3, "O250 1s": -1.47, "Si172 2p": -2.03, "O203 1s": -1.04, "Si117 2p": -1.39, "Si187 2p": -1.4, "O263 1s": -1.11, "O224 1s": -0.95, "N71 1s": -1.05, "Si137 2p": -0.88, "O258 1s": -1.13}}], "agreement_of_the_functionals_on_the_changes": {"margin": 0.1, "all methods": {"on_each_atom's_sign": {"agree": 6, "disagree": 0}, "on_each_pair's_order": {"agree": 15, "disagree": 0}}, "r²SCAN against HSE06": {"on_each_atom's_sign": {"agree": 6, "disagree": 0}, "on_each_pair's_order": {"agree": 15, "disagree": 0}, "mean_difference": 0.0167, "mean_absolute_difference_as_percent_of_the_mean_size": 1.5, "mean_absolute_difference_in_changes_between_atoms_as_percent_of_their_mean_size": 2.9}, "PBEsol against HSE06": {"on_each_atom's_sign": {"agree": 6, "disagree": 0}, "on_each_pair's_order": {"agree": 15, "disagree": 0}, "mean_difference": 0.107, "mean_absolute_difference_as_percent_of_the_mean_size": 6.0, "mean_absolute_difference_in_changes_between_atoms_as_percent_of_their_mean_size": 7.8}}, "median minutes for one hole on 32 CPUs, with each functional starting from the last one's orbitals": {"PBEsol": 3.6, "r²SCAN": 4.3, "HSE06": 16.7}, "run_times": ["single points of the ground state in VASP, in PBEsol, then r²SCAN, then HSE06, 4 runs (263 to 264 atoms): 1,761 to 3,114 s each on 32 vCPUs (AMD EPYC, Intel Xeon).", "single points with a core hole in VASP, in PBEsol, then r²SCAN, then HSE06, 16 runs (263 to 264 atoms): 1,100 to 2,837 s each on 32 vCPUs (AMD EPYC, Intel Xeon).", "single points with a core hole in VASP, in PBEsol, then r²SCAN, 2 runs (263 atoms): 265 to 1,160 s each on 32 vCPUs (AMD EPYC, Intel Xeon)."]}